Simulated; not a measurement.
{"formula": "Ba2CuMnAl2F14", "space_group": "C2/c", "property": "effective masses", "method": {"name": "r²SCAN+U without spin–orbit coupling or phonons, as the bare bands' conductivity masses, averaged over each edge's carriers at 300 K", "program": "The DFT code and BoltzTraP2 26.3.1"}, "notes": ["A carrier's mass is the harmonic mean over directions.", "The distance to the next band is the least at one k-point, among the states within 0.1 eV of the edge.", "A density-of-states mass is that of one band with both spins which would hold as many carriers.", "The moments are held in their order, which a real crystal may have lost at 300 K. Another order, even of nearly the same energy, can halve or double a heavy mass.", "Values are capped at 50 mₑ. A heavier mass is only rough, and the interpolation's noise can make it far too light.", "These masses can depend strongly on the U, and with the same U two codes differed by a quarter in one of our tests. Real carriers in such a crystal may hop as small polarons, which are left out.", "Coordinates of k are in the reciprocal axes of the conventional cell.", "The remaining notes are on the crystal's structure and ground state.", "r²SCAN+U can choose the wrong magnetic order, or give one to a crystal that really has none."], "caution": "Some of these results are doubtful; see the notes after them.", "values": {"electron_mass_mₑ": "over 50", "electron_masses_by_direction_mₑ": {"along b": "over 50", "at 13° from a": "over 50", "at 13° from the normal to the ab plane": "over 50"}, "electron_density_of_states_mass_mₑ": 16, "effective_density_of_conduction_states_at_300_K_per_cm3": 1.6e+21, "conduction_bottom_at": "zone-boundary point k = (1, 0, 0)", "distance_to_the_next_conduction_band_of_its_spin_eV": 0.0, "distance_to_the_conduction_bottom_of_the_other_spin_eV": 3.98, "hole_mass_mₑ": "over 50", "hole_masses_by_direction_mₑ": {"along b": 26, "at 12° from a": "over 50", "at 12° from the normal to the ab plane": "over 50"}, "hole_density_of_states_mass_mₑ": 15, "effective_density_of_valence_states_at_300_K_per_cm3": 1.5e+21, "valence_top_at": "zone-boundary point k = (1, 0, 0)", "distance_to_the_next_valence_band_of_its_spin_eV": 0.0, "distance_to_the_valence_top_of_the_other_spin_eV": 0.79}, "structure": {"cell": {"a": 13.67, "b": 5.186, "c": 14.303, "beta": 91.98}, "sites": [["Ba", "8f", 0.1895, 0.4424, 0.1204], ["Cu", "4a", 0, 0, 0], ["Mn", "4e", 0, 0.9279, 0.25], ["Al", "8f", 0.1185, 0.4865, 0.3743], ["F", "8f", 0.0036, 0.4226, 0.6567], ["F", "8f", 0.0567, 0.0475, 0.1211], ["F", "8f", 0.0821, 0.3027, 0.4757], ["F", "8f", 0.116, 0.2131, 0.2965], ["F", "8f", 0.131, 0.2329, 0.9518], ["F", "8f", 0.1581, 0.3029, 0.7797], ["F", "8f", 0.244, 0.4225, 0.4063]], "relaxed_in": "r²SCAN+U (U = 1.7 eV on Mn)", "starting_structure": "a calculated one from the Materials Project"}, "ground_state": {"method": "r²SCAN+U", "program": "dft", "energy_above_hull_meV_per_atom": 0, "magnetic_order": "ferrimagnetic", "kind_of_order_is_decided_in_this_method": false}, "notes_on_the_results": {"notes": ["Electrons, whose edge lies at the zone-boundary point k = (1, 0, 0): 120 mₑ along b, 270 at 13° from a and 310 at 13° from the normal to the ab plane, with a harmonic mean of 190. Their density-of-states mass, that of one band with both spins which would hold as many carriers as all their valleys do, is 16.2 mₑ. At the edge's own wavevector, the next band of its spin lies 0.01 eV higher. Among the states within 0.1 eV of the edge, that vertical distance falls to zero. The other spin's edge lies about 3.98 eV higher.", "Holes, whose edge lies at the zone-boundary point k = (1, 0, 0): 26.4 mₑ along b, 930 at 12° from a and 1900 at 12° from the normal to the ab plane, with a harmonic mean of 76. Their density-of-states mass, that of one band with both spins which would hold as many carriers as all their valleys do, is 15.2 mₑ. At the edge's own wavevector, the next band of its spin lies 0.01 eV lower. Among the states within 0.1 eV of the edge, that vertical distance falls to zero. The other spin's edge lies about 0.79 eV lower.", "The gap of these bands, 1.62 eV, is well under HSE06's, 4.27, but HSE06 can overstate the gaps of such compounds, so either may be the nearer.", "The remaining notes are on the crystal's structure and ground state.", "The magnetic order is undecided, since the lowest states are too close to rank with confidence.", "The crystal has moments on Cu, which has no U, and in our tests on such compounds the gap in r²SCAN+U was typically a third of HSE06's."], "on_the_method": {"known_error": "We have no test on magnets or on bands as narrow as its electrons' and holes', whose masses depend strongly on the functional and the U, and whose real carriers often hop as small polarons."}}, "run_times": {"this_property": ["r²SCAN+U single point with band energies, 6 runs (40 atoms, 80 k-points, spin-polarised): from 58 s (bands at 32 k-points) to 3.0 min (bands at 160 k-points) on 16 vCPUs, summing to 13 min.", "BoltzTraP2, band interpolation and Boltzmann transport (40 atoms, 6 bands, 35 irreducible k-points): 2 s on 4 vCPUs (AMD EPYC).", "Together these used 3.5 vCPU-hours."]}}